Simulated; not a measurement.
{"material": "amorphous Si₉₄Mg₆ oxynitride with 73% N", "nominal_atomic_percent": {"Mg": 2.48, "N": 42.85, "O": 15.85, "Si": 38.82}, "how_its_cells_were_made": "The learned potential PET-MAD-S 1.6 cooled 6 melts of about 100 atoms (starting temperature 3600 to 4200 K) at 79 to 93 K/ps, with its pressure corrected to DFT's, to 45% of their starting temperature, and then to 300 K in a few ps. VASP, in r²SCAN+rVV10 without spin, then relaxed each glass's atoms and volume at 0 K. Springs kept the hot anions from pairing. So fast a quench leaves more disorder than a real glass has, and the composition may really crystallise or unmix.", "cell": "Number 1 of 6. One cell's values scatter about the glass's.", "atoms_in_the_cell": {"Mg": 2, "N": 44, "O": 16, "Si": 40}, "structure": {"method": "A learned potential's quench, last relaxed in r²SCAN+rVV10 by our DFT code.", "cubic_cell_side_angstrom": 10.741, "positions_angstrom": {"Mg": [[0.91, 9.76, 6.56], [3.16, 1.32, 4.69]], "N": [[8.59, 2.51, 6.36], [3.86, 8.6, 10.48], [7.42, 6.3, 4.4], [8.47, 4.63, 8.16], [6.96, 4.78, 10.47], [8.03, 2.55, 1.28], [10.4, 8.84, 8.01], [9.39, 9.4, 10.51], [1.36, 4.83, 2.29], [9.53, 0.77, 8.43], [4.92, 4.86, 3.76], [1.9, 4.9, 10.26], [1.83, 2.49, 0.9], [6.83, 4.21, 5.94], [5.13, 0.09, 7.37], [5.49, 2.22, 2.61], [9.24, 4.75, 1.7], [10.0, 6.5, 3.33], [10.53, 9.1, 2.38], [7.04, 0.21, 2.73], [4.86, 6.11, 5.92], [10.49, 2.12, 2.83], [8.33, 3.74, 3.78], [2.57, 9.75, 8.04], [10.37, 0.55, 5.7], [8.4, 7.14, 9.29], [2.87, 2.97, 3.34], [2.39, 6.91, 8.91], [0.2, 6.9, 0.58], [1.47, 0.65, 3.63], [0.47, 3.04, 8.17], [0.78, 3.25, 4.99], [3.96, 7.69, 3.95], [2.94, 1.8, 8.98], [6.25, 1.79, 5.1], [6.66, 8.22, 6.43], [4.46, 10.61, 4.07], [2.7, 1.51, 6.57], [2.57, 9.28, 2.35], [10.67, 5.96, 8.62], [4.11, 4.14, 1.15], [7.57, 0.1, 6.69], [6.87, 8.56, 0.56], [9.65, 3.39, 10.04]], "O": [[6.45, 2.47, 7.89], [2.4, 5.48, 4.72], [4.49, 5.08, 9.47], [0.76, 8.82, 4.57], [6.28, 6.07, 8.09], [3.04, 0.27, 0.41], [4.64, 8.03, 8.01], [5.23, 6.49, 0.87], [8.81, 8.6, 4.58], [5.11, 9.11, 1.96], [1.23, 9.2, 0.05], [9.08, 6.96, 6.56], [7.08, 9.44, 8.88], [6.28, 0.52, 0.42], [2.77, 4.27, 7.66], [0.57, 0.85, 10.06]], "Si": [[8.35, 3.91, 0.31], [9.68, 7.29, 8.05], [10.61, 8.62, 0.75], [5.53, 7.09, 7.07], [4.02, 9.16, 3.34], [8.59, 5.45, 3.48], [6.53, 9.69, 7.36], [6.04, 5.3, 4.99], [7.92, 8.62, 9.97], [10.13, 4.34, 8.6], [10.14, 8.17, 3.77], [5.2, 8.05, 0.61], [6.51, 9.98, 1.45], [3.26, 8.4, 8.78], [1.74, 4.18, 4.01], [7.5, 5.72, 9.05], [7.55, 2.95, 5.07], [4.44, 3.56, 2.75], [6.7, 1.58, 1.61], [2.34, 4.15, 0.97], [3.43, 0.48, 7.77], [2.16, 2.72, 7.67], [6.26, 1.24, 6.78], [1.48, 2.02, 2.5], [7.55, 3.53, 7.3], [10.37, 2.01, 9.26], [7.95, 7.56, 5.51], [9.07, 0.9, 6.72], [3.86, 6.19, 4.51], [2.71, 9.47, 0.68], [2.19, 1.39, 10.4], [5.76, 0.85, 3.77], [10.73, 5.77, 1.9], [1.19, 9.76, 3.2], [9.18, 3.07, 2.46], [5.21, 5.02, 0.16], [1.04, 6.34, 9.87], [0.21, 1.7, 4.61], [10.13, 10.07, 9.11], [2.99, 5.25, 8.93]]}}, "density": {"method": "The volume that VASP's r²SCAN+rVV10 gave after the learned potential's quench.", "known_error": "It was 4% from the measured density (root mean square) in 45 oxide glasses and dense films.", "g_per_cm3": 2.74}, "thermal_conductivity": {"method": "Calculated by the harmonic theory of Allen and Feldman, in r²SCAN+rVV10 without spin, by our plane-wave PAW DFT code. That relaxed the cell's atoms again at its volume, to 0.003 eV/Å, and found its force constants by perturbation theory, at 500 eV and Γ. They were interpolated to 4×4×4 wavevectors, with the long-ranged forces of the Born charges. A mode's diffusivity sums its couplings to the others by the heat flux, and we gave that sum's delta function a Gaussian's standard deviation of 1.7 meV, which is four spacings of the lower half of the modes. The modes have Bose–Einstein statistics, and the structure is frozen at every temperature. Anharmonicity, the long free paths of sound waves, any electrons' heat and a film's interfaces are left out.", "known_error": "It usually reads low, and it failed its check on films. For about 55 bulk oxide glasses at room temperature, it gave a median 0.8 of the measured value, and 0.65 to 1.1 for eight in ten. About a quarter of those were measured as diffusivities, which we multiplied by our own heat capacities. For 19 oxide and nitride films the median was 0.8 too, but that range was 0.5 to 1.6, and it predicted the changes between one laboratory's films no better than assuming none. In–Zn and In–Ga–Zn oxides read 0.45 to 0.75, and no oxide of Hf or Zr could be checked. Other temperatures are nearly unchecked, and the cold values can be much lower still, as Si₃N₄'s was at 100 K.", "at_300_k_w_per_m_k": 1.18, "along_x_y_and_z_at_300_k_w_per_m_k": [1.13, 1.38, 1.02], "by_temperature_w_per_m_k": {"100 K": 0.458, "150 K": 0.719, "200 K": 0.917, "250 K": 1.07, "300 K": 1.18, "400 K": 1.34, "500 K": 1.43, "600 K": 1.49}}, "dielectric_response": {"method": "Perturbation theory in r²SCAN+rVV10 by our DFT code, on a shifted 2×2×2 mesh, with the ions' part from the harmonic modes at Γ. One soft mode can dominate that part in a cell.", "known_error": "These weren't themselves checked against measurements. In 356 oxide cells both constants were a median 2% above those of a method in VASP, whose static constant erred by about 25% against measured oxides. That one was 1.6 to 1.8 times too high for five of nine films with much La or Zr, and only 0.4 to 0.6 of the four highest measured constants, those of Nb₂O₅, SrTa₂O₆, LaLuO₃ and a bismuth borate.", "electronic_dielectric_constant": 3.45, "static_dielectric_constant": 7.16, "mean_born_charges_e": {"Mg": 2.08, "N": -2.28, "O": -1.91, "Si": 3.17}}, "run_times": ["r²SCAN+rVV10 relaxation, perturbation theory with a field and Allen–Feldman sums in our DFT code (102 atoms): 412 s on 16 vCPUs (AMD EPYC)."]}